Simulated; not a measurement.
{"series": "2 H at the O vacancy of β-Ga₂O₃ in a stack of amorphous Al₂O₃ on β-Ga₂O₃(-201), by its depth at interface 1, β-Ga₂O₃(-201) under amorphous Al₂O₃", "what_changes": "its depth, and with it the local bonds and strain, which differ from site to site", "about": "These values are gathered from the members' own records, and the series may have further members that aren't given here. A pair of members is compared in the methods that have both. The methods disagree on it if two put it in opposite orders, each by more than any stated margin, and it's otherwise too close to tell if one is within that margin. Signs are counted likewise. A percentage is null where the mean size is within the margin. Agreement between methods doesn't show that they're right.", "quantities": [{"quantity": "the binding energy against the free atoms or radicals, in eV, with the Fermi level at mid-gap in β-Ga₂O₃", "methods_and_checks": ["Plane-wave PAW DFT, with waves that fade out about a cutoff of 510 eV and end at 561, the one k-point (¼, ¼, ¼) and 0.01 eV of Gaussian smearing. The meta-GGA r²SCAN and the screened hybrid HSE06 each relaxed all the atoms, at a fixed lattice. The learned potential PET-MAD proposed the forms. Each defect is in its lowest held charge, and a group such as OH is whole unless a note says otherwise. A layer's band edges are calculated apart, in the same functional on a k-mesh, and lined up by the potential at its inner atoms. They are the bulk material's, and lack a thin layer's confinement, though a monolayer's are those of the lone sheet. A crystal's have r²SCAN's shift from spin–orbit coupling, which nothing else has, and a glass's lie in the tails of its bands. Against 10 measured activation energies of H₂'s reaction with dangling bonds and of the H's loss, with zero-point terms, HSE06 was 0.35 eV off on average (16% of their size). That missed our marks, but beat predicting no change between like cases. The others' mean misses were: HISS 0.36 eV (17%), r²SCAN 0.39 eV (18%). At the Si and Ge of a channel, its barriers counted from H₂ in the gas were on average 0.33 eV too low (21%), and its energies to free an H atom 0.48 eV too high (18%). Some of the measured barriers count from H₂ dissolved in the oxide, which could move that first error by 0.1 eV (6%) either way. Those are all in Si, SiGe, SiC or SiO₂, and no other material's, passivant's or step's energy was checked. r²SCAN's anharmonic X–H stretches were on average 2.6% from 12 measured ones, some of them on free surfaces. That failed our check, as it did no better between like cases than predicting no change. Against 10 measured levels of dangling bonds at Si and SiC under SiO₂, HSE06 was 0.58 eV off on average (28% of the gap). That failed our check, as it did no better between like cases than predicting no change. On Si its +1/0 levels were on average 0.31 eV too low (28%), and its 0/−1 levels 0.13 eV too high (12%). On SiC those of a C adatom over a second-layer C, which may not be the measured centre, were 2.01 eV too high (62%). Against 46 measured levels of main-group defects in bulk crystals, placed in the middle of such stacks' channels, HSE06 gave a value for 43, and was 0.13 eV off on average (7% of the gap). That missed our marks, but beat predicting no change between like cases. Against 24 measured levels of transition metals placed likewise, HSE06 was 0.18 eV off on average (13% of the gap). That passed our check. Against 9 measured levels in insulators, which are less surely assigned, HSE06 gave a value for 7, and was 0.54 eV off on average (8% of the insulator's calculated gap), mostly too low. That missed our marks, but beat predicting no change between like cases. Against 36 measured valence offsets at insulators, HSE06 was 0.73 eV off on average (36% of their size), mostly too low. That missed our marks, but beat predicting no change between like cases. HSE06's isotropic hyperfine couplings were a median of 22% from 9 measured ones. That missed our marks, but beat predicting no change between like cases. For amorphous Al₂O₃ on β-Ga₂O₃(-201), the HSE06 barrier for holes from β-Ga₂O₃ into amorphous Al₂O₃, as a mean over its interfaces, is 0.77 eV (14% of the latter layer's calculated gap) under the median of 3 laboratories' measurements, which span 0.8 eV. On amorphous Al₂O₃ on β-Ga₂O₃(-201): The Al₂O₃ has partly ordered, following the crystal, with its O in five planes, so it is no true glass, though its band edges are taken as the glass's."], "members": [{"member": "at a depth of 1.1 Å (O145, which was bonded to three Ga)", "note": "At mid-gap HSE06 has the charge +2 when bare, and +4 with the passivant. In HSE06's charge +4 the passivant has left the vacancy's neighbours, and bonds only to O84 and O150. That charge's energies and levels are those of the open vacancy with the passivant beside it. In HSE06's charge +3 the passivant has left the vacancy's neighbours, and bonds only to O84 and O150. That charge's energies and levels are those of the open vacancy with the passivant beside it. In HSE06's charge +2 the passivant has left the vacancy's neighbours, and bonds only to O150, O268 and O136. That charge's energies and levels are those of the open vacancy with the passivant beside it. With the passivant: In HSE06 these atoms have left their sites in the clean stack, by up to 1.9 Å: in charge +4 and +3, Ga57. The energies and levels of such a charge include that rearrangement. With the passivant: In charge +2 the atoms ended in different forms in HSE06 and r²SCAN, so part of their difference is one of structure. With the passivant: In HSE06's charge +4 the stack has rebonded well beyond the defect, and an atom over 5 Å away has moved by over 1 Å. Its energy and levels include that rearrangement.", "r²SCAN": 5.83}, {"member": "at a depth of 3.3 Å (O103, which was bonded to three Ga)", "note": "At mid-gap HSE06 has the charge +2 when bare, and +2 with the passivant. In HSE06's charge +4 the passivant has left the vacancy's neighbours, and bonds only to O99 and O73. That charge's energies and levels are those of the open vacancy with the passivant beside it. In HSE06's charge +3 the passivant has left the vacancy's neighbours, and bonds only to O96 and O99. That charge's energies and levels are those of the open vacancy with the passivant beside it. With the passivant: In HSE06 these atoms have left their sites in the clean stack, by up to 1.8 Å: in charge +2, Al153. The energies and levels of such a charge include that rearrangement.", "HSE06": 5.41, "HISS": 5.57, "r²SCAN": 5.54}, {"member": "at a depth of 6.0 Å (O65, which was bonded to four Ga)", "note": "At mid-gap HSE06 has the charge +2 when bare, and +4 with the passivant. In HSE06's charge +4 the passivant has left the vacancy's neighbours, and bonds only to O105 and O92. That charge's energies and levels are those of the open vacancy with the passivant beside it. In HSE06's charge +3 the passivant has left the vacancy's neighbours, and bonds only to O105 and O92. That charge's energies and levels are those of the open vacancy with the passivant beside it.", "HSE06": 5.4, "HISS": 5.47, "r²SCAN": 5.09}]}, {"quantity": "the energy that passivation takes up, in eV, with atoms exchanged with their elements and the Fermi level at mid-gap in β-Ga₂O₃"}, {"quantity": "the level +4/+3 with the passivant, in eV over the valence edge of β-Ga₂O₃", "methods_and_checks": ["Plane-wave PAW DFT, with waves that fade out about a cutoff of 510 eV and end at 561, the one k-point (¼, ¼, ¼) and 0.01 eV of Gaussian smearing. The meta-GGA r²SCAN and the screened hybrid HSE06 each relaxed all the atoms, at a fixed lattice. The learned potential PET-MAD proposed the forms. Each defect is in its lowest held charge, and a group such as OH is whole unless a note says otherwise. A layer's band edges are calculated apart, in the same functional on a k-mesh, and lined up by the potential at its inner atoms. They are the bulk material's, and lack a thin layer's confinement, though a monolayer's are those of the lone sheet. A crystal's have r²SCAN's shift from spin–orbit coupling, which nothing else has, and a glass's lie in the tails of its bands. Against 10 measured activation energies of H₂'s reaction with dangling bonds and of the H's loss, with zero-point terms, HSE06 was 0.35 eV off on average (16% of their size). That missed our marks, but beat predicting no change between like cases. The others' mean misses were: HISS 0.36 eV (17%), r²SCAN 0.39 eV (18%). At the Si and Ge of a channel, its barriers counted from H₂ in the gas were on average 0.33 eV too low (21%), and its energies to free an H atom 0.48 eV too high (18%). Some of the measured barriers count from H₂ dissolved in the oxide, which could move that first error by 0.1 eV (6%) either way. Those are all in Si, SiGe, SiC or SiO₂, and no other material's, passivant's or step's energy was checked. r²SCAN's anharmonic X–H stretches were on average 2.6% from 12 measured ones, some of them on free surfaces. That failed our check, as it did no better between like cases than predicting no change. Against 10 measured levels of dangling bonds at Si and SiC under SiO₂, HSE06 was 0.58 eV off on average (28% of the gap). That failed our check, as it did no better between like cases than predicting no change. On Si its +1/0 levels were on average 0.31 eV too low (28%), and its 0/−1 levels 0.13 eV too high (12%). On SiC those of a C adatom over a second-layer C, which may not be the measured centre, were 2.01 eV too high (62%). Against 46 measured levels of main-group defects in bulk crystals, placed in the middle of such stacks' channels, HSE06 gave a value for 43, and was 0.13 eV off on average (7% of the gap). That missed our marks, but beat predicting no change between like cases. Against 24 measured levels of transition metals placed likewise, HSE06 was 0.18 eV off on average (13% of the gap). That passed our check. Against 9 measured levels in insulators, which are less surely assigned, HSE06 gave a value for 7, and was 0.54 eV off on average (8% of the insulator's calculated gap), mostly too low. That missed our marks, but beat predicting no change between like cases. Against 36 measured valence offsets at insulators, HSE06 was 0.73 eV off on average (36% of their size), mostly too low. That missed our marks, but beat predicting no change between like cases. HSE06's isotropic hyperfine couplings were a median of 22% from 9 measured ones. That missed our marks, but beat predicting no change between like cases. For amorphous Al₂O₃ on β-Ga₂O₃(-201), the HSE06 barrier for holes from β-Ga₂O₃ into amorphous Al₂O₃, as a mean over its interfaces, is 0.77 eV (14% of the latter layer's calculated gap) under the median of 3 laboratories' measurements, which span 0.8 eV. On amorphous Al₂O₃ on β-Ga₂O₃(-201): The Al₂O₃ has partly ordered, following the crystal, with its O in five planes, so it is no true glass, though its band edges are taken as the glass's."], "members": [{"member": "at a depth of 1.1 Å (O145, which was bonded to three Ga)", "note": "In HSE06 these two charges are never the lowest together. In HSE06's charge +4 the passivant has left the vacancy's neighbours, and bonds only to O84 and O150. That charge's energies and levels are those of the open vacancy with the passivant beside it. In HSE06's charge +3 the passivant has left the vacancy's neighbours, and bonds only to O84 and O150. That charge's energies and levels are those of the open vacancy with the passivant beside it. In HSE06's charge +2 the passivant has left the vacancy's neighbours, and bonds only to O150, O268 and O136. That charge's energies and levels are those of the open vacancy with the passivant beside it. With the passivant: In HSE06 these atoms have left their sites in the clean stack, by up to 1.9 Å: in charge +4 and +3, Ga57. The energies and levels of such a charge include that rearrangement. With the passivant: In charge +2 the atoms ended in different forms in HSE06 and r²SCAN, so part of their difference is one of structure. With the passivant: In HSE06's charge +4 the stack has rebonded well beyond the defect, and an atom over 5 Å away has moved by over 1 Å. Its energy and levels include that rearrangement."}, {"member": "at a depth of 3.3 Å (O103, which was bonded to three Ga)", "note": "In HSE06 these two charges are never the lowest together. In HSE06's charge +4 the passivant has left the vacancy's neighbours, and bonds only to O99 and O73. That charge's energies and levels are those of the open vacancy with the passivant beside it. In HSE06's charge +3 the passivant has left the vacancy's neighbours, and bonds only to O96 and O99. That charge's energies and levels are those of the open vacancy with the passivant beside it. With the passivant: In HSE06 these atoms have left their sites in the clean stack, by up to 1.8 Å: in charge +2, Al153. The energies and levels of such a charge include that rearrangement.", "HSE06": 3.72, "HISS": 4.59, "TASK": 3.34, "r²SCAN": 2.73}, {"member": "at a depth of 6.0 Å (O65, which was bonded to four Ga)", "note": "In HSE06 these two charges are never the lowest together. In HSE06's charge +4 the passivant has left the vacancy's neighbours, and bonds only to O105 and O92. That charge's energies and levels are those of the open vacancy with the passivant beside it. In HSE06's charge +3 the passivant has left the vacancy's neighbours, and bonds only to O105 and O92. That charge's energies and levels are those of the open vacancy with the passivant beside it.", "HSE06": 3.5, "HISS": 4.26, "TASK": 3.04, "r²SCAN": 2.54}]}, {"quantity": "the level +4/+2 with the passivant, in eV over the valence edge of β-Ga₂O₃", "methods_and_checks": ["Plane-wave PAW DFT, with waves that fade out about a cutoff of 510 eV and end at 561, the one k-point (¼, ¼, ¼) and 0.01 eV of Gaussian smearing. The meta-GGA r²SCAN and the screened hybrid HSE06 each relaxed all the atoms, at a fixed lattice. The learned potential PET-MAD proposed the forms. Each defect is in its lowest held charge, and a group such as OH is whole unless a note says otherwise. A layer's band edges are calculated apart, in the same functional on a k-mesh, and lined up by the potential at its inner atoms. They are the bulk material's, and lack a thin layer's confinement, though a monolayer's are those of the lone sheet. A crystal's have r²SCAN's shift from spin–orbit coupling, which nothing else has, and a glass's lie in the tails of its bands. Against 10 measured activation energies of H₂'s reaction with dangling bonds and of the H's loss, with zero-point terms, HSE06 was 0.35 eV off on average (16% of their size). That missed our marks, but beat predicting no change between like cases. The others' mean misses were: HISS 0.36 eV (17%), r²SCAN 0.39 eV (18%). At the Si and Ge of a channel, its barriers counted from H₂ in the gas were on average 0.33 eV too low (21%), and its energies to free an H atom 0.48 eV too high (18%). Some of the measured barriers count from H₂ dissolved in the oxide, which could move that first error by 0.1 eV (6%) either way. Those are all in Si, SiGe, SiC or SiO₂, and no other material's, passivant's or step's energy was checked. r²SCAN's anharmonic X–H stretches were on average 2.6% from 12 measured ones, some of them on free surfaces. That failed our check, as it did no better between like cases than predicting no change. Against 10 measured levels of dangling bonds at Si and SiC under SiO₂, HSE06 was 0.58 eV off on average (28% of the gap). That failed our check, as it did no better between like cases than predicting no change. On Si its +1/0 levels were on average 0.31 eV too low (28%), and its 0/−1 levels 0.13 eV too high (12%). On SiC those of a C adatom over a second-layer C, which may not be the measured centre, were 2.01 eV too high (62%). Against 46 measured levels of main-group defects in bulk crystals, placed in the middle of such stacks' channels, HSE06 gave a value for 43, and was 0.13 eV off on average (7% of the gap). That missed our marks, but beat predicting no change between like cases. Against 24 measured levels of transition metals placed likewise, HSE06 was 0.18 eV off on average (13% of the gap). That passed our check. Against 9 measured levels in insulators, which are less surely assigned, HSE06 gave a value for 7, and was 0.54 eV off on average (8% of the insulator's calculated gap), mostly too low. That missed our marks, but beat predicting no change between like cases. Against 36 measured valence offsets at insulators, HSE06 was 0.73 eV off on average (36% of their size), mostly too low. That missed our marks, but beat predicting no change between like cases. HSE06's isotropic hyperfine couplings were a median of 22% from 9 measured ones. That missed our marks, but beat predicting no change between like cases. For amorphous Al₂O₃ on β-Ga₂O₃(-201), the HSE06 barrier for holes from β-Ga₂O₃ into amorphous Al₂O₃, as a mean over its interfaces, is 0.77 eV (14% of the latter layer's calculated gap) under the median of 3 laboratories' measurements, which span 0.8 eV. On amorphous Al₂O₃ on β-Ga₂O₃(-201): The Al₂O₃ has partly ordered, following the crystal, with its O in five planes, so it is no true glass, though its band edges are taken as the glass's."], "members": [{"member": "at a depth of 1.1 Å (O145, which was bonded to three Ga)", "note": "In HSE06's charge +4 the passivant has left the vacancy's neighbours, and bonds only to O84 and O150. That charge's energies and levels are those of the open vacancy with the passivant beside it. In HSE06's charge +3 the passivant has left the vacancy's neighbours, and bonds only to O84 and O150. That charge's energies and levels are those of the open vacancy with the passivant beside it. In HSE06's charge +2 the passivant has left the vacancy's neighbours, and bonds only to O150, O268 and O136. That charge's energies and levels are those of the open vacancy with the passivant beside it. With the passivant: In HSE06 these atoms have left their sites in the clean stack, by up to 1.9 Å: in charge +4 and +3, Ga57. The energies and levels of such a charge include that rearrangement. With the passivant: In charge +2 the atoms ended in different forms in HSE06 and r²SCAN, so part of their difference is one of structure. With the passivant: In HSE06's charge +4 the stack has rebonded well beyond the defect, and an atom over 5 Å away has moved by over 1 Å. Its energy and levels include that rearrangement.", "HSE06": 2.13, "HISS": 2.95, "TASK": 1.13, "r²SCAN": 1.11}, {"member": "at a depth of 3.3 Å (O103, which was bonded to three Ga)", "note": "In HSE06's charge +4 the passivant has left the vacancy's neighbours, and bonds only to O99 and O73. That charge's energies and levels are those of the open vacancy with the passivant beside it. In HSE06's charge +3 the passivant has left the vacancy's neighbours, and bonds only to O96 and O99. That charge's energies and levels are those of the open vacancy with the passivant beside it. With the passivant: In HSE06 these atoms have left their sites in the clean stack, by up to 1.8 Å: in charge +2, Al153. The energies and levels of such a charge include that rearrangement.", "HSE06": 1.87, "HISS": 2.46, "TASK": 0.91}, {"member": "at a depth of 6.0 Å (O65, which was bonded to four Ga)", "note": "In HSE06's charge +4 the passivant has left the vacancy's neighbours, and bonds only to O105 and O92. That charge's energies and levels are those of the open vacancy with the passivant beside it. In HSE06's charge +3 the passivant has left the vacancy's neighbours, and bonds only to O105 and O92. That charge's energies and levels are those of the open vacancy with the passivant beside it.", "HSE06": 2.35, "HISS": 2.91, "TASK": 1.4, "r²SCAN": 1.41}]}, {"quantity": "the level +3/+2 with the passivant, in eV over the valence edge of β-Ga₂O₃", "methods_and_checks": ["Plane-wave PAW DFT, with waves that fade out about a cutoff of 510 eV and end at 561, the one k-point (¼, ¼, ¼) and 0.01 eV of Gaussian smearing. The meta-GGA r²SCAN and the screened hybrid HSE06 each relaxed all the atoms, at a fixed lattice. The learned potential PET-MAD proposed the forms. Each defect is in its lowest held charge, and a group such as OH is whole unless a note says otherwise. A layer's band edges are calculated apart, in the same functional on a k-mesh, and lined up by the potential at its inner atoms. They are the bulk material's, and lack a thin layer's confinement, though a monolayer's are those of the lone sheet. A crystal's have r²SCAN's shift from spin–orbit coupling, which nothing else has, and a glass's lie in the tails of its bands. Against 10 measured activation energies of H₂'s reaction with dangling bonds and of the H's loss, with zero-point terms, HSE06 was 0.35 eV off on average (16% of their size). That missed our marks, but beat predicting no change between like cases. The others' mean misses were: HISS 0.36 eV (17%), r²SCAN 0.39 eV (18%). At the Si and Ge of a channel, its barriers counted from H₂ in the gas were on average 0.33 eV too low (21%), and its energies to free an H atom 0.48 eV too high (18%). Some of the measured barriers count from H₂ dissolved in the oxide, which could move that first error by 0.1 eV (6%) either way. Those are all in Si, SiGe, SiC or SiO₂, and no other material's, passivant's or step's energy was checked. r²SCAN's anharmonic X–H stretches were on average 2.6% from 12 measured ones, some of them on free surfaces. That failed our check, as it did no better between like cases than predicting no change. Against 10 measured levels of dangling bonds at Si and SiC under SiO₂, HSE06 was 0.58 eV off on average (28% of the gap). That failed our check, as it did no better between like cases than predicting no change. On Si its +1/0 levels were on average 0.31 eV too low (28%), and its 0/−1 levels 0.13 eV too high (12%). On SiC those of a C adatom over a second-layer C, which may not be the measured centre, were 2.01 eV too high (62%). Against 46 measured levels of main-group defects in bulk crystals, placed in the middle of such stacks' channels, HSE06 gave a value for 43, and was 0.13 eV off on average (7% of the gap). That missed our marks, but beat predicting no change between like cases. Against 24 measured levels of transition metals placed likewise, HSE06 was 0.18 eV off on average (13% of the gap). That passed our check. Against 9 measured levels in insulators, which are less surely assigned, HSE06 gave a value for 7, and was 0.54 eV off on average (8% of the insulator's calculated gap), mostly too low. That missed our marks, but beat predicting no change between like cases. Against 36 measured valence offsets at insulators, HSE06 was 0.73 eV off on average (36% of their size), mostly too low. That missed our marks, but beat predicting no change between like cases. HSE06's isotropic hyperfine couplings were a median of 22% from 9 measured ones. That missed our marks, but beat predicting no change between like cases. For amorphous Al₂O₃ on β-Ga₂O₃(-201), the HSE06 barrier for holes from β-Ga₂O₃ into amorphous Al₂O₃, as a mean over its interfaces, is 0.77 eV (14% of the latter layer's calculated gap) under the median of 3 laboratories' measurements, which span 0.8 eV. On amorphous Al₂O₃ on β-Ga₂O₃(-201): The Al₂O₃ has partly ordered, following the crystal, with its O in five planes, so it is no true glass, though its band edges are taken as the glass's."], "members": [{"member": "at a depth of 1.1 Å (O145, which was bonded to three Ga)", "note": "In HSE06 these two charges are never the lowest together. In HSE06's charge +4 the passivant has left the vacancy's neighbours, and bonds only to O84 and O150. That charge's energies and levels are those of the open vacancy with the passivant beside it. In HSE06's charge +3 the passivant has left the vacancy's neighbours, and bonds only to O84 and O150. That charge's energies and levels are those of the open vacancy with the passivant beside it. In HSE06's charge +2 the passivant has left the vacancy's neighbours, and bonds only to O150, O268 and O136. That charge's energies and levels are those of the open vacancy with the passivant beside it. With the passivant: In HSE06 these atoms have left their sites in the clean stack, by up to 1.9 Å: in charge +4 and +3, Ga57. The energies and levels of such a charge include that rearrangement. With the passivant: In charge +2 the atoms ended in different forms in HSE06 and r²SCAN, so part of their difference is one of structure. With the passivant: In HSE06's charge +4 the stack has rebonded well beyond the defect, and an atom over 5 Å away has moved by over 1 Å. Its energy and levels include that rearrangement.", "HSE06": 1.82, "HISS": 2.71, "TASK": 0.58, "r²SCAN": 0.79}, {"member": "at a depth of 3.3 Å (O103, which was bonded to three Ga)", "note": "In HSE06 these two charges are never the lowest together. In HSE06's charge +4 the passivant has left the vacancy's neighbours, and bonds only to O99 and O73. That charge's energies and levels are those of the open vacancy with the passivant beside it. In HSE06's charge +3 the passivant has left the vacancy's neighbours, and bonds only to O96 and O99. That charge's energies and levels are those of the open vacancy with the passivant beside it. With the passivant: In HSE06 these atoms have left their sites in the clean stack, by up to 1.8 Å: in charge +2, Al153. The energies and levels of such a charge include that rearrangement.", "HSE06": 0.03, "HISS": 0.33, "TASK": -1.52, "r²SCAN": -0.83}, {"member": "at a depth of 6.0 Å (O65, which was bonded to four Ga)", "note": "In HSE06 these two charges are never the lowest together. In HSE06's charge +4 the passivant has left the vacancy's neighbours, and bonds only to O105 and O92. That charge's energies and levels are those of the open vacancy with the passivant beside it. In HSE06's charge +3 the passivant has left the vacancy's neighbours, and bonds only to O105 and O92. That charge's energies and levels are those of the open vacancy with the passivant beside it.", "HSE06": 1.21, "HISS": 1.57, "TASK": -0.25, "r²SCAN": 0.29}], "agreement": {"margin": 0.05, "HISS against HSE06": {"on_each_member's_sign": {"agree": 2, "disagree": 0, "too_close_to_tell": 1}, "on_each_pair's_order": {"agree": 3, "disagree": 0}, "mean_difference": 0.517, "mean_absolute_difference_as_percent_of_the_mean_size": 50.7, "mean_absolute_difference_in_changes_between_members_as_percent_of_their_mean_size": 33.0}, "TASK against HSE06": {"on_each_member's_sign": {"agree": 1, "disagree": 1, "too_close_to_tell": 1}, "on_each_pair's_order": {"agree": 3, "disagree": 0}, "mean_difference": -1.42, "mean_absolute_difference_as_percent_of_the_mean_size": 138.9, "mean_absolute_difference_in_changes_between_members_as_percent_of_their_mean_size": 17.3}, "r²SCAN against HSE06": {"on_each_member's_sign": {"agree": 2, "disagree": 0, "too_close_to_tell": 1}, "on_each_pair's_order": {"agree": 3, "disagree": 0}, "mean_difference": -0.937, "mean_absolute_difference_as_percent_of_the_mean_size": 91.8, "mean_absolute_difference_in_changes_between_members_as_percent_of_their_mean_size": 9.5}}}]}